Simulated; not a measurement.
{"formula": "BiSc2WO8", "space_group": "Cmmm", "property": "phonon spectrum", "method": {"name": "harmonic phonons by finite displacements in r²SCAN", "program": "Our DFT code for the forces and phonopy 4.13 for the interpolation, with our own scripts for the force constants and sums", "known_error": "In our tests of r²SCAN, 11 of 136 crystals with a measured structure had an imaginary mode, and in 7 crystals whose lowest mode was at 20i to 73i cm⁻¹, VASP's lay within 9 cm⁻¹ of it."}, "notes": ["The force constants are from frozen waves at 6 distinct wavevectors, on a superlattice that is at least 9 Å across.", "The electrons are smeared by 0.15 eV, which weakens any anomaly that comes from the Fermi surface.", "The zone's boundary is listed only where a wave doubles the cell.", "In a metal an imaginary mode can depend on the functional: in our test on a compound without moments, one of about 70i cm⁻¹ in r²SCAN was a real 75 in PBEsol.", "The k-points can move a metal's low modes far: in our tests a denser mesh raised one by half in one metal, and made a large imaginary one real in another.", "The dispersion's lines are in the reciprocal axes of the conventional cell, and run from Γ up to the wave that doubles the primitive cell. A point with * is interpolated, which is least sure for the lowest branches, and can make a real mode imaginary. On a superlattice under 10 Å across, a low mode with * can be off by half or more, as one was in our test of HfVGe.", "A negative frequency is an imaginary one.", "Wavevectors q are in the reciprocal axes of the conventional cell.", "The vibrations are calculated without spin–orbit coupling, which can shift them with such heavy atoms."], "caution": "Some of these results are doubtful; see the notes after them.", "structure": {"cell": {"a": 6.708, "b": 6.864, "c": 6.525}, "sites": [["Bi", "2a", 0, 0, 0], ["Sc", "4l", 0, 0.5, 0.2574], ["W", "2d", 0, 0, 0.5], ["O", "4g", 0.3178, 0, 0], ["O", "4h", 0.2869, 0, 0.5], ["O", "8n", 0, 0.1912, 0.2835]], "relaxed_in": "r²SCAN", "starting_structure": "a calculated one from the Alexandria database"}, "values": {"has_imaginary_modes": true, "most_imaginary_frequency_cm-1": -495, "most_imaginary_at": "q = (1/2, 1/2, 1/2)", "highest_frequency_cm-1": 840, "optical_frequencies_at_gamma_cm-1": [47, 102, 126, 141, 178, 182, 203, 217, 229, 250, 255, 261, 277, 303, 304, 324, 332, 346, 393, 400, 415, 426, 436, 442, 506, 507, 511, 522, 577, 590, 636, 655, 826], "frequencies_at_zone_boundary_cm-1": {"q = (1/2, 1/2, 1/2)": [-495, 77, 112, 121, 127, 128, 136, 184, 187, 194, 222, 228, 243, 249, 260, 279, 282, 286, 289, 308, 317, 381, 382, 420, 436, 436, 463, 464, 470, 516, 524, 576, 595, 653, 710, 813], "q = (0, 0, 1/2)": [-173, 52, 68, 81, 82, 158, 166, 172, 175, 183, 189, 235, 240, 256, 260, 260, 275, 287, 311, 311, 315, 411, 418, 418, 429, 444, 454, 468, 499, 507, 569, 572, 581, 635, 681, 823], "q = (1, 0, 1/2)": [-75, 44, 79, 82, 94, 154, 180, 186, 189, 189, 196, 209, 233, 253, 260, 271, 273, 310, 320, 337, 361, 374, 375, 416, 426, 429, 460, 467, 470, 499, 504, 567, 577, 676, 715, 814], "q = (1, 0, 0)": [34, 52, 56, 74, 133, 147, 156, 178, 185, 197, 212, 218, 235, 246, 251, 251, 313, 323, 348, 361, 362, 382, 387, 394, 416, 430, 448, 463, 476, 495, 525, 554, 580, 658, 724, 813], "q = (1/2, 1/2, 0)": [52, 52, 110, 124, 146, 148, 149, 160, 182, 188, 218, 226, 249, 257, 257, 260, 264, 303, 307, 349, 358, 386, 390, 399, 402, 424, 440, 478, 507, 521, 537, 578, 591, 646, 717, 812]}, "dispersion_cm-1": {"(ζ, 0, 0)": {"ζ = 0": [0, 0, 0, 47, 102, 126, 141, 178, 182, 203, 217, 229, 250, 255, 261, 277, 303, 304, 324, 332, 346, 393, 400, 415, 426, 436, 442, 506, 507, 511, 522, 577, 590, 636, 655, 826], "ζ = 1/2*": [47, 52, 95, 113, 129, 150, 164, 172, 192, 201, 216, 238, 244, 261, 267, 268, 272, 308, 323, 331, 348, 373, 379, 396, 416, 422, 435, 472, 512, 520, 545, 578, 579, 660, 675, 839], "ζ = 1": [34, 52, 56, 74, 133, 147, 156, 178, 185, 197, 212, 218, 235, 246, 251, 251, 313, 323, 348, 361, 362, 382, 387, 394, 416, 430, 448, 463, 476, 495, 525, 554, 580, 658, 724, 813]}, "(0, ζ, 0)": {"ζ = 0": [0, 0, 0, 47, 102, 126, 141, 178, 182, 203, 217, 229, 250, 255, 261, 277, 303, 304, 324, 332, 346, 393, 400, 415, 426, 436, 442, 506, 507, 511, 522, 577, 590, 636, 655, 826], "ζ = 1/3*": [-46, 45, 49, 83, 113, 128, 158, 170, 173, 192, 219, 223, 236, 259, 260, 267, 273, 328, 334, 344, 354, 373, 409, 414, 429, 444, 445, 491, 503, 511, 520, 583, 584, 647, 654, 820], "ζ = 1/2*": [-41, 52, 52, 111, 126, 133, 157, 164, 170, 185, 221, 222, 232, 237, 256, 261, 282, 335, 338, 357, 363, 365, 408, 409, 429, 447, 451, 470, 498, 500, 523, 574, 587, 645, 685, 812], "ζ = 1": [34, 52, 56, 74, 133, 147, 156, 178, 185, 197, 212, 218, 235, 246, 251, 251, 313, 323, 348, 361, 362, 382, 387, 394, 416, 430, 448, 463, 476, 495, 525, 554, 580, 658, 724, 813]}, "(0, 0, ζ)": {"ζ = 0": [0, 0, 0, 47, 102, 126, 141, 178, 182, 203, 217, 229, 250, 255, 261, 277, 303, 304, 324, 332, 346, 393, 400, 415, 426, 436, 442, 506, 507, 511, 522, 577, 590, 636, 655, 826], "ζ = 1/4*": [38, 44, 57, 64, 103, 116, 138, 176, 186, 207, 215, 222, 232, 236, 255, 266, 298, 302, 309, 319, 324, 413, 415, 421, 422, 425, 450, 489, 503, 507, 552, 575, 583, 630, 673, 825], "ζ = 1/2": [-173, 52, 68, 81, 82, 158, 166, 172, 175, 183, 189, 235, 240, 256, 260, 260, 275, 287, 311, 311, 315, 411, 418, 418, 429, 444, 454, 468, 499, 507, 569, 572, 581, 635, 681, 823]}}, "density_of_states": {"bin_width_cm-1": 50, "percent_of_modes": [2, 6, 7, 11, 10, 11, 8, 7, 10, 6, 6, 6, 1, 3, 1, 0, 3], "percent_imaginary": 2.1}, "mean_frequency_cm-1": null, "zero_point_energy_meV_per_atom": null, "vibrational_entropy_J_per_K_mol_atoms": null, "isochoric_heat_capacity_J_per_K_mol_atoms": null}, "ground_state": {"method": "r²SCAN", "program": "our DFT code", "energy_above_hull_meV_per_atom": 81, "magnetic_order": "none"}, "notes_on_the_results": {"notes": ["The imaginary modes weren't calculated again with more k-points, although too few can make one where the bands are steep.", "There are imaginary modes at 3 of the 6 wavevectors that were calculated. The lowest calculated mode is 495i cm⁻¹ at q = (1/2, 1/2, 1/2). It has 95% of its kinetic energy on O. O moves furthest. So the crystal, as calculated, would distort at 0 K.", "The sums over the modes don't count as values, since they need every mode to be real. With every imaginary mode, which is 2.1% of all, taken as a real one of the same size, the sums over the zone give a mean frequency of 340 cm⁻¹, a zero-point energy of 63.2 meV per atom, and at 298 K an entropy of 20.3 and a heat capacity of 19.5 J/(K·mol of atoms). The lowest gap in the spectrum runs from 595 to 630 cm⁻¹.", "It's calculated as a metal, without LO–TO splitting, so if the real crystal has a gap, the top of each band of modes may be too low.", "The remaining notes are on the crystal's structure and ground state.", "The ground state's Fermi level lies about 1.0 eV below a gap of about 0.9 eV, with 1 hole between them for every 12 atoms."]}, "run_times": {"this_property": ["Our DFT code, r²SCAN single point (12 atoms, 512 k-points): 31 s on 4 vCPUs (Intel Xeon).", "Our DFT code, r²SCAN single point, 54 runs: from 15 s (12 atoms, 512 k-points) to 3.3 min (24 atoms, 256 k-points) on 16 vCPUs, summing to 40 min.", "phonopy, phonon spectrum and thermal properties from given force constants (12 atoms): 2 s on 4 vCPUs (AMD EPYC).", "phonopy, phonon density of states from given force constants (12 atoms): 2 s on 4 vCPUs (AMD EPYC).", "phonopy, phonon dispersion from given force constants (12 atoms): 1 s on 4 vCPUs (AMD EPYC).", "Together these used 11 vCPU-hours."]}}